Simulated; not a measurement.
{"formula": "Ca2LaCu6", "space_group": "P6/mmm", "property": "surface energy and work function", "of": {"face": "(0 0 0 1)", "terminations": ["Ca2La, with 6 Cu at 1.97 Å beneath it as cut", "6 Cu, with Ca2La at 1.97 Å beneath it as cut"]}, "method": {"name": "r²SCAN on a slab", "program": "dft", "known_error": "In our r²SCAN tests, work functions were 0.2 eV too low on average and up to 0.7 (37 faces of 16 crystals), and five elements' mean surface energies within 21% of measurement; compounds' are untested."}, "notes": ["The surface stress is rough: in our test on one face of a metal, it went from 0.8 to 1.9 N/m with the mesh and the thickness.", "The cut breaks 26.3 Ca–Cu (3.11 Å), 13.2 La–Cu (3.12 Å) and 2.2 La–La (3.94 Å) bonds per nm², for the two new faces together.", "The slab's two sides differ, so its energy and stress are their means, and any pair of numbers is in the order of the terminations.", "The slab is bare and stoichiometric. A learned potential (PET-OMat) chose its cut and starting positions, from which r²SCAN relaxed it, with its middle held. A reconstruction may have been missed, and no other thickness was tried."], "structure": {"cell": {"a": 7.253, "c": 3.936}, "sites": [["Ca", "2c", "1/3", "2/3", 0], ["La", "1a", 0, 0, 0], ["Cu", "6k", 0.3343, 0, 0.5]], "relaxed_in": "r²SCAN", "starting_structure": "a calculated one from the Alexandria database", "slab": {"atoms": 27, "thickness_A": 11.8, "surface_cell": {"a": 7.25, "b": 7.25, "gamma": 120.0}}}, "values": {"mean_surface_energy_J_per_m2": 1.05, "work_function_eV": [2.77, 4.4], "mean_tensile_surface_stress_averaged_over_directions_N_per_m": 0.4, "outer_atoms_move_out_from_slab_middle_A": [{"Ca": -0.16, "La": -0.19}, {"Cu": -0.09}]}, "ground_state": {"method": "r²SCAN", "program": "dft", "energy_above_hull_meV_per_atom": 30, "magnetic_order": "none"}, "notes_on_the_results": {"notes": ["Another cut of this face gives 1.1 J/m²."]}, "run_times": {"this_property": ["The learned potential PET-OMat, first guess at the structure, which DFT may not use (9 atoms): 10 s on 4 vCPUs (AMD EPYC).", "The learned potential PET-OMat, screening and relaxations of candidate slabs, 3 runs (at most 112 atoms): from 32 s (1 face) to 5.2 min (12 faces) on 16 vCPUs, summing to 6.5 min.", "r²SCAN relaxation in a fixed cell, 4 runs (cell with vacuum, 4 steps): from 16 s (27 atoms, 25 k-points) to 1.7 min (36 atoms, 25 k-points) on 16 vCPUs, summing to 3.5 min.", "r²SCAN single point, 5 runs: from 17 s (27 atoms, 64 k-points, cell with vacuum) to 2.5 min (54 atoms, 40 k-points, cell with vacuum) on 16 vCPUs, summing to 5.9 min.", "r²SCAN single point, 3 runs (9 atoms): from 30 s (1,088 k-points) to 94 s (1,225 k-points) on 4 vCPUs (Intel Xeon), summing to 3.6 min.", "Together these used 4.5 vCPU-hours.", "These runs were for 4 cuts of its faces together."]}}